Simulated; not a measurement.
{"formula": "Ta2WB2", "space_group": "P4/mbm", "property": "Bader charges", "method": {"name": "r²SCAN, with Bader's analysis of the density", "program": "our DFT code", "known_error": "In our tests on over 100 crystals, our DFT code's and VASP's mean charges of an element differed by 0.01 e in the median, and by about 0.3 e at most, in perchlorates, where our DFT code's match a calculation with all the electrons."}, "notes": ["A Bader charge is not an oxidation state: in a salt it's usually smaller, and in an alloy it also counts how the atoms share the space.", "Our own script averages the atoms' charges, and gives any maximum of the density on a bond between two like atoms of a non-metal or metalloid to those atoms.", "Electrons between the atoms, as in an electride, count as an atom's unless the density has a maximum there.", "The values leave out spin–orbit coupling."], "values": {"mean_charges_e": {"Ta": 1.33, "W": -0.08, "B": -1.29}, "mean_basin_volumes_Å3": {"Ta": 12.2, "W": 15.7, "B": 10.3}}, "structure": {"cell": {"a": 6.094, "c": 3.275}, "sites": [["Ta", "4g", 0.1772, 0.6772, 0], ["W", "2b", 0, 0, 0.5], ["B", "4h", 0.3891, 0.8891, 0.5]], "relaxed_in": "r²SCAN", "starting_structure": "a calculated one from the Alexandria database"}, "ground_state": {"method": "r²SCAN", "program": "our DFT code", "energy_above_hull_meV_per_atom": 0, "magnetic_order": "none"}, "run_times": {"this_property": ["Our DFT code, r²SCAN single point with Bader charges (10 atoms, 704 k-points): 31 s on 4 vCPUs (AMD EPYC)."]}}